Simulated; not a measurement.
{"formula": "Nb2VRh5", "space_group": "Pbam", "property": "orbital make-up of the electronic states", "method": {"name": "r²SCAN, with Löwdin's projections of the states", "program": "our DFT code", "known_error": "In our tests on 61 crystals, our DFT code and VASP agreed within 0.05 eV on a centre and 1 point on a share nine times in ten, but another choice of orbitals often changes a share by 10 to 60% of itself, and typically moves a centre by 0.1 eV, or by 0.3 for an early metal's d and 0.7 for a metal's p."}, "notes": ["Our DFT code projects the states on free atoms' orbitals, made orthogonal by Löwdin's method, and our own script averages over energy, so counts and shares are approximate.", "A shell's centre is the mean energy of the middle 80% of its filled states, over all its element's atoms, and its marks are the means around their 10% and 90% points. Its count includes its share of the bonds, so a formally empty shell has one too.", "Energies are from the Fermi level, and states are counted down to −12 eV, or −17 for Nb 4d and V 3d. A shell may have gaps between its marks, so its centre is a mean and needn't be a level. Weight in a distant band can pull a mark far out, and the centre too.", "Densities of states are of both spins, and are converged to about 5%, except beside narrow peaks and in dips. Those at the Fermi level are averaged over about 0.1 eV, so beside a steep edge they take in its tail.", "The rest of the states lies in shells that aren't named, such as most elements' outer s, or in no orbital, as between the atoms. Most metals' empty p shells aren't projected on, so their neighbours' counts and shares take in part of that weight.", "The remaining notes are on the crystal's structure and ground state.", "r²SCAN can give a metal moments that are too large, or that the real one lacks, and can choose the wrong order."], "structure": {"cell": {"a": 5.487, "b": 10.951, "c": 3.895}, "sites": [["Nb", "4g", 0.2155, 0.3658, 0], ["V", "2b", 0, 0, 0.5], ["Rh", "2d", 0, 0.5, 0.5], ["Rh", "4g", 0.2242, 0.1168, 0], ["Rh", "4h", 0.0304, 0.7528, 0.5]], "relaxed_in": "r²SCAN", "starting_structure": "a calculated one from the Alexandria database"}, "values": {"filled_shells": {"Nb 4d": {"electrons_per_atom": 4.1, "centre_eV": -3.26, "lower_mark_eV": -5.4, "upper_mark_eV": -0.8}, "V 3d": {"electrons_per_atom": 3.7, "centre_eV": -1.96, "lower_mark_eV": -4.6, "upper_mark_eV": -0.3}, "Rh 4d": {"electrons_per_atom": 8.2, "centre_eV": -3.16, "lower_mark_eV": -5.1, "upper_mark_eV": -1.1}}, "states_at_the_fermi_level_per_eV_per_atom": 0.5, "mean_states_per_eV_per_atom_in_ranges_from_the_fermi_level": {"−1.5 to 0 eV": 0.89, "−0.3 to 0 eV": 0.53, "0 to 0.3 eV": 0.71, "0 to 1.5 eV": 0.92}, "shares_at_the_fermi_level_percent": {"Rh 4d": 45, "V 3d": 25, "Nb 4d": 19, "the rest": 11}, "states_at_the_fermi_level_per_eV_per_atom_of_its_element": {"Nb 4d": 0.37, "V 3d": 1.01, "Rh 4d": 0.36}}, "ground_state": {"method": "r²SCAN", "program": "our DFT code", "energy_above_hull_meV_per_atom": 11, "magnetic_order": "antiferromagnetic"}, "notes_on_the_results": {"notes": ["Within 1.5 eV of the Fermi level the density of states, per eV and atom and averaged over about 0.1 eV, is highest (1.31) at +1.40 eV. Within 1.5 eV of the Fermi level it is lowest (0.48) at −0.05 eV."]}, "run_times": {"this_property": ["Our DFT code, r²SCAN single point with density of states (32 atoms, 144 k-points, 726-point k-mesh for the density of states, spin-polarised): 12 min on 16 vCPUs (AMD EPYC)."]}}